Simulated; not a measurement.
{"formula": "Zr2Fe5B4", "space_group": "Fmmm", "property": "magnetic moments under pressure", "method": {"name": "r²SCAN, from cells of slightly less and more volume with the shape and atoms relaxed, at 0 K", "program": "dft", "known_error": "In our tests of r²SCAN on three strongly magnetic metals, the net moment's fall with pressure was within 12% of the measured one in two of them, but three times too small in YFe₂, and in 29 crystals whose d ln m/d ln V was 1 or more, another meta-GGA found no magnetic order in half, and typically differed by a factor of two in the rest."}, "notes": ["The remaining notes are on the crystal's structure and ground state.", "r²SCAN puts the magnetic metals Cr, Fe and Co too low in energy beside many of their compounds, so one that has been made can seem unstable, most of all where that element is among its competing phases.", "r²SCAN can give a metal moments that are too large, or that the real one lacks, and can choose the wrong order."], "structure": {"cell": {"a": 4.877, "b": 9.182, "c": 10.817}, "sites": [["Zr", "8i", 0, 0, 0.3502], ["Fe", "4a", 0, 0, 0], ["Fe", "8e", 0.25, 0.25, 0], ["Fe", "8f", 0.25, 0.25, 0.25], ["B", "16m", 0, 0.1406, 0.1416]], "relaxed_in": "r²SCAN", "starting_structure": "a calculated one from the Alexandria database"}, "values": {"log_moment_slope_with_log_volume": 1.97, "hydrostatic_bulk_modulus_GPa": 182}, "ground_state": {"method": "r²SCAN", "program": "dft", "energy_above_hull_meV_per_atom": 248, "magnetic_order": "ferrimagnetic"}, "notes_on_the_results": {"notes": ["With 2% less and more volume (steps of 0.02 in ln V), and the shape and atoms relaxed, in the same magnetic order, the pressure changes by +3.69 and −3.58 GPa, which is a bulk modulus of 182 GPa. Each 1% of volume changes a by 0.22%, b by 0.64% and c by 0.15%.", "The integral of the spin density's size, which is 0.93 μB per atom, changes by −4.26% when squeezed and by +3.64% when stretched, so d ln m/d ln V is 1.97. The net moment changes by −0.110 and +0.064 μB per formula unit."]}, "run_times": {"this_property": ["r²SCAN relaxation in a fixed cell, 8 runs (11 atoms, 720 k-points, spin-polarised): from 26 s (3 steps) to 2.3 min (4 steps) on 16 vCPUs, summing to 7.2 min."]}}